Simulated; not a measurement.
{"formula": "AuSb2O6", "space_group": "P2_1/c", "property": "magnetic moments under pressure", "method": {"name": "r²SCAN, from cells of slightly less and more volume with the shape and atoms relaxed, at 0 K", "program": "dft", "known_error": "In our tests of r²SCAN on three strongly magnetic metals, the net moment's fall with pressure was within 12% of the measured one in two of them, but three times too small in YFe₂, and in 29 crystals whose d ln m/d ln V was 1 or more, another meta-GGA found no magnetic order in half, and typically differed by a factor of two in the rest."}, "notes": ["The values leave out spin–orbit coupling.", "The remaining notes are on the crystal's structure and ground state.", "Without a U, r²SCAN can turn an insulating oxide or halide with moments into a metal.", "r²SCAN can give a metal moments that are too large, or that the real one lacks, and can choose the wrong order."], "caution": "The crystal's structure or ground state is in some doubt; see the notes after the results.", "structure": {"cell": {"a": 4.805, "b": 4.778, "c": 10.656, "beta": 114.9}, "sites": [["Au", "2a", 0, 0, 0], ["Sb", "4e", 0.3335, 0.0295, 0.3315], ["O", "4e", 0.005, 0.1902, 0.8212], ["O", "4e", 0.3253, 0.6911, 0.9934], ["O", "4e", 0.375, 0.2152, 0.6972]], "relaxed_in": "r²SCAN", "starting_structure": "a guess, made by putting other elements into another crystal's structure, and relaxing or resizing it with learned potentials"}, "values": {"log_moment_slope_with_log_volume": -1.18, "hydrostatic_bulk_modulus_GPa": 155}, "ground_state": {"method": "r²SCAN", "program": "dft", "energy_above_hull_meV_per_atom": 95, "magnetic_order": "antiferromagnetic"}, "notes_on_the_results": {"notes": ["With 2% less and more volume (steps of 0.02 in ln V), and the shape and atoms relaxed, in the same magnetic order, the pressure changes by +3.24 and −2.97 GPa, which is a bulk modulus of 155 GPa. Each 1% of volume changes a by 0.31%, b by 0.47% and c by 0.13%, and the angles too.", "The integral of the spin density's size, which is 0.09 μB per atom, changes by +2.22% when squeezed and by −2.50% when stretched, so d ln m/d ln V is −1.18.", "The remaining notes are on the crystal's structure and ground state.", "Learned potentials relaxed some other structures of this formula and put them higher, and DFT didn't calculate them, so one may still be lower."]}, "run_times": {"this_property": ["r²SCAN relaxation in a fixed cell, 7 runs (36 atoms, 210 k-points, spin-polarised): from 4.4 min (3 steps) to 11 min (8 steps) on 16 vCPUs, summing to 50 min."]}}